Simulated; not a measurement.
{"formula": "BiCoO3", "space_group": "Pnma", "property": "effective masses", "method": {"name": "r²SCAN+U without spin–orbit coupling or phonons, as the bare bands' conductivity masses, averaged over each edge's carriers at 300 K", "program": "The DFT code and BoltzTraP2 26.3.1"}, "notes": ["A carrier's mass is the harmonic mean over directions.", "The distance to the next band is the least at one k-point, among the states within 0.1 eV of the edge.", "Spin–orbit coupling on its heavy atoms can change the masses markedly.", "The moments are held in their order, which a real crystal may have lost at 300 K. Another order, even of nearly the same energy, can halve or double a heavy mass.", "These masses can depend strongly on the U, and with the same U two codes differed by a quarter in one of our tests. Real carriers in such a crystal may hop as small polarons, which are left out.", "Coordinates of k are in the reciprocal axes of the conventional cell.", "The remaining notes are on the crystal's structure and ground state.", "In our tests on oxides, the gap in r²SCAN with a U missed measured ones by 0.5 eV on average, and was about as often too wide as too narrow.", "r²SCAN+U can choose the wrong magnetic order, or give one to a crystal that really has none."], "caution": "Some of these results are doubtful; see the notes after them.", "values": {"electron_mass_mₑ": 7.1, "electron_masses_by_direction_mₑ": {"along a": 4.3, "along b": 8.4, "along c": 14}, "electron_density_of_states_mass_mₑ": 9.6, "effective_density_of_conduction_states_at_300_K_per_cm3": 7.5e+20, "conduction_bottom_at": "near k = (0, 0.22, 0.17)", "distance_to_the_next_conduction_band_of_its_spin_eV": 0.0, "hole_mass_mₑ": 1.5, "hole_masses_by_direction_mₑ": {"along b": 0.81, "along c": 2.2, "along a": 2.9}, "hole_density_of_states_mass_mₑ": 2.7, "effective_density_of_valence_states_at_300_K_per_cm3": 1.1e+20, "valence_top_at": "zone-boundary point k = (0, 0.5, 0.5)", "distance_to_the_next_valence_band_of_its_spin_eV": 0.24}, "structure": {"cell": {"a": 5.529, "b": 7.914, "c": 5.389}, "sites": [["Bi", "4c", 0.0486, 0.25, 0.4982], ["Co", "4a", 0, 0, 0], ["O", "4c", 0.4695, 0.25, 0.5957], ["O", "8d", 0.2078, 0.5405, 0.6813]], "relaxed_in": "r²SCAN+U (U = 2.3 eV on Co)", "starting_structure": "a calculated one from the Materials Project"}, "ground_state": {"method": "r²SCAN+U", "program": "dft", "energy_above_hull_meV_per_atom": 102, "magnetic_order": "antiferromagnetic", "kind_of_order_is_decided_in_this_method": false}, "notes_on_the_results": {"notes": ["The gap of these bands, 1.10 eV, is well under HSE06's, 2.02, but HSE06 can overstate the gaps of such compounds, so either may be the nearer.", "The remaining notes are on the crystal's structure and ground state.", "Another structure of this formula, one from the Materials Project in space group P4mm, lies 59 meV per atom below the crystal."], "on_the_method": {"known_error": "We have no test on magnets or on bands as narrow as its electrons', whose masses depend strongly on the functional and the U, and whose real carriers often hop as small polarons."}}, "run_times": {"this_property": ["r²SCAN+U single point with band energies, 6 runs (20 atoms, 180 k-points, spin-polarised): from 19 s (bands at 1 k-point) to 65 s (bands at 289 k-points) on 16 vCPUs (AMD EPYC), summing to 4.4 min.", "BoltzTraP2, band interpolation and Boltzmann transport (20 atoms, 14 bands, 584 irreducible k-points): 7 s on 4 vCPUs (AMD EPYC).", "Together these used 71 vCPU-minutes."]}}